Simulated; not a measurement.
{"formula": "CaCu2F12", "space_group": "P-4m2", "property": "band gap under pressure", "method": {"name": "r²SCAN+rVV10, from cells of slightly less and more volume with the shape and atoms relaxed, at 0 K", "program": "dft", "known_error": "In our tests of r²SCAN on nine mostly stiff crystals without moments, the gap's dE/d ln V was on average 1.0 eV from the measured one and its dE/dP 7 meV per GPa, though a soft crystal's error per GPa can be many times that."}, "notes": ["Its molecules, chains or layers are only weakly bound to one another, so the modulus, and any slope per GPa, is rough.", "The remaining notes are on the crystal's structure and ground state.", "In our tests on oxides and fluorides of Cu or Ag that is beyond divalent, the gap in r²SCAN+rVV10 was typically 45 to 65% narrower than HSE06's, which may itself be too wide."], "caution": "Some of these results are doubtful; see the notes after them.", "values": {"gap_slope_with_pressure_meV_per_GPa": -94.4, "gap_slope_with_log_volume_eV": 2.37, "least_direct_gap_slope_with_log_volume_eV": 2.37, "hydrostatic_bulk_modulus_GPa": 25.1}, "structure": {"cell": {"a": 5.681, "c": 6.094}, "sites": [["Ca", "1a", 0, 0, 0], ["Cu", "2g", 0, 0.5, 0.2513], ["F", "2g", 0, 0.5, 0.5362], ["F", "2g", 0, 0.5, 0.9607], ["F", "8l", 0.211, 0.2721, 0.2427]], "relaxed_in": "r²SCAN+rVV10", "starting_structure": "a guess, made by putting other elements into another crystal's structure, and relaxing or resizing it with learned potentials"}, "ground_state": {"method": "r²SCAN+rVV10", "program": "dft", "energy_above_hull_meV_per_atom": 150, "band_gap_eV": 0.61, "magnetic_order": "none"}, "notes_on_the_results": {"notes": ["With 2% less and more volume (steps of 0.02 in ln V), and the shape and atoms relaxed, the pressure changes by +0.56 and −0.45 GPa, which is a bulk modulus of 25.1 GPa. Each 1% of volume changes a by 0.26% and c by 0.49%.", "The r²SCAN+rVV10 gap changes by −46 meV when squeezed and by +48 meV when stretched, so dE/d ln V is 2.37 eV and dE/dP is −94.4 meV per GPa.", "The gap stays direct, so the least direct gap has nearly the same slope.", "Its elastic constants didn't settle whether the structure is mechanically stable, and these results are for it with its symmetry kept."]}, "run_times": {"this_property": ["r²SCAN+rVV10 relaxation in a fixed cell, 7 runs (15 atoms, 192 k-points): from 10 s (2 steps) to 16 s (5 steps) on 16 vCPUs (AMD EPYC), summing to 87 s.", "r²SCAN+rVV10 single point with band energies, 3 runs (15 atoms, 108 k-points, bands at 52 k-points): 8 to 9 s each on 16 vCPUs (AMD EPYC), summing to 26 s.", "Together these used 30 vCPU-minutes."]}}